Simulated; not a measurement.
{"material": "amorphous Sn₇₅Zn₁₁Ge₉In₅ oxide", "family": "amorphous oxide semiconductors", "design": {"base": "Sn", "second": "Zn", "second_percent": 11, "third": "In", "third_percent": 5, "fourth": "Ge", "fourth_percent": 9}, "nominal_atomic_percent": {"Ge": 3.14, "In": 1.75, "O": 65.1, "Sn": 26.18, "Zn": 3.84}, "method": "One cell of this glass, which learned potentials quenched from the melt and DFT then relaxed. One cell's values scatter about the glass's. Springs kept the hot anions from pairing. So fast a quench leaves more disorder than a real glass has, and the composition may really crystallise or unmix. VASP then calculated the cells in r²SCAN+rVV10 at one k-point, without spin. A cell counts as relaxed if no force is over 0.15 eV/Å. A learned potential proposes how the ions follow a strain or a field, and directions in which it slides are pinned. That can leave one cell's modulus a fifth too high. The moduli are Voigt's averages, an upper bound. Neighbours are counted within 1.32 times the cation's usual distance to its three nearest anions, and their means are over the cations. The mean bond length averages each kind of bond's median. The formation energy is from the elements' crystals and molecules, whose runs had their own cutoff and k-meshes, with no correction. The electrons' responses are plain r²SCAN's. ε∞ is from our DFT code, by perturbation theory on a 3×3×3 mesh, with the cells as VASP had relaxed them. The ions' part of κ is VASP's, with Born charges from a finite field at one k-point. The spectrum is VASP's, of independent electrons on a 3×3×3 mesh, with the empty bands raised by HSE06's shift. Tauc's line is fitted where α is 30,000 to 200,000 per cm, and no gap is given where it ends well below the cells' lowest transitions. The index is at 633 nm, from our DFT code's ε∞, with that spectrum's dispersion.", "check_against_measurements": {"summary": "Against measurements on dense films and bulk glasses of oxides and oxynitrides, this method's mean error, and its root-mean-square error in a change, were: density 1% low and 5% (45 cases); Young's modulus 18% low and 21% (29 cases); index 1% high and 3% (34 cases); dielectric constant κ 3% low and 37% (76 cases); Tauc gap 13% low and 23% (31 cases, and 1 with no value). Over amorphous materials of all sorts, they were 1% high and 2% for 50 bond lengths, and 1% high and 13% for 53 coordination numbers. No formation energy or thermal conductivity was compared. Those cases had ε∞ from VASP's finite field at one k-point, so the index and κ with our DFT code's ε∞ haven't been compared with measurements.", "properties": {"density": {"bar": "met", "least_change_taken_as_resolved": "12%"}, "Young's modulus": {"bar": "missed, with an error in a change of 21% (23% among films), against a bar of 11% and 64% for predicting no change", "least_change_taken_as_resolved": "26%"}, "refractive index": {"bar": "missed, with an error in a change of 4.1% among films, against a bar of 3.5% and 19% for predicting no change", "least_change_taken_as_resolved": "7%"}, "dielectric constant κ": {"bar": "missed, with an error in a change of 37% (45% among films), against a bar of 15% and 90% for predicting no change", "least_change_taken_as_resolved": "57%"}, "mean bond length": {"bar": "missed, with an error in a change of 2.7% among films, against a bar of 2% and 22% for predicting no change", "least_change_taken_as_resolved": "4%"}, "mean coordination number": {"bar": "missed, with an error in a change of 13% (15% among films), against a bar of 10% and 69% for predicting no change", "least_change_taken_as_resolved": "17%"}}}, "atoms_in_the_cell": {"Ge": 3, "In": 2, "O": 65, "Sn": 26, "Zn": 4}, "density_g_per_cm3": 6.416, "youngs_modulus_gpa": 114.608, "mean_coordination": 5.6, "mean_bond_length_angstrom": 2.046, "formation_energy_ev_per_atom": -1.751, "static_dielectric_constant": 15.381, "refractive_index": 2.11, "bulk_modulus_gpa": 111.156, "shear_modulus_gpa": 43.145, "electronic_dielectric_constant": 4.231, "hse06_gap_between_levels_at_gamma_ev": 2.194, "failures": [], "structure_from_the_learned_potential": {"cubic_cell_side_angstrom": 10.79, "positions_angstrom": {"Ge": [[2.354, 2.16, 8.382], [3.931, 5.321, 4.999], [7.89, 0.593, 7.062]], "In": [[5.93, 7.276, 6.513], [2.067, 9.87, 9.382]], "O": [[6.677, 1.839, 7.777], [1.906, 7.599, 8.111], [4.655, 2.205, 0.338], [8.296, 9.152, 8.785], [8.393, 5.801, 10.789], [10.095, 6.335, 2.363], [5.387, 9.994, 1.867], [1.792, 1.201, 4.869], [6.747, 9.421, 4.304], [7.24, 7.345, 2.457], [9.45, 8.484, 3.739], [7.546, 4.153, 6.148], [4.928, 0.212, 9.234], [8.975, 8.806, 0.51], [7.783, 7.008, 5.628], [0.097, 9.747, 9.043], [7.372, 4.954, 3.473], [0.086, 2.988, 9.598], [4.88, 8.226, 8.282], [9.39, 10.186, 6.35], [4.972, 6.651, 4.342], [2.823, 3.894, 5.44], [2.202, 1.184, 9.918], [1.101, 9.193, 1.954], [5.526, 3.642, 9.141], [0.742, 4.858, 7.421], [4.825, 5.334, 6.601], [7.811, 2.854, 10.778], [1.245, 1.414, 2.322], [7.087, 6.378, 8.117], [10.397, 0.331, 4.084], [10.376, 3.621, 1.223], [4.458, 8.635, 5.891], [8.206, 10.654, 2.469], [0.516, 5.727, 10.511], [4.037, 1.404, 3.347], [6.541, 8.071, 10.62], [2.793, 10.054, 7.472], [4.619, 7.258, 1.418], [5.487, 2.91, 5.313], [9.968, 5.845, 5.306], [1.199, 9.289, 5.339], [1.012, 1.597, 7.461], [2.416, 6.365, 5.379], [5.363, 4.572, 1.121], [8.95, 4.156, 8.271], [4.587, 0.305, 5.579], [3.237, 9.419, 3.429], [3.092, 8.776, 10.763], [2.612, 3.811, 8.987], [3.797, 2.094, 7.359], [2.395, 3.706, 0.962], [6.776, 10.042, 6.947], [7.958, 1.261, 5.36], [7.39, 0.314, 0.048], [0.953, 4.159, 3.52], [2.199, 6.403, 2.384], [9.026, 1.066, 8.347], [3.539, 6.004, 9.844], [4.396, 4.457, 3.422], [9.042, 2.596, 3.207], [9.75, 6.956, 8.188], [10.511, 3.12, 5.638], [6.621, 2.231, 2.713], [10.022, 0.931, 0.538]], "Sn": [[1.43, 10.406, 3.536], [8.306, 1.649, 1.536], [5.063, 10.287, 3.806], [6.186, 1.679, 9.797], [4.011, 4.116, 10.438], [3.605, 2.018, 5.305], [8.602, 10.161, 4.422], [0.912, 4.825, 5.46], [1.63, 5.776, 8.888], [7.139, 9.177, 1.474], [4.859, 10.179, 7.432], [0.93, 2.193, 0.457], [9.366, 4.199, 10.245], [5.734, 5.969, 2.59], [2.867, 8.14, 1.896], [4.672, 7.67, 10.145], [5.841, 3.634, 7.176], [0.144, 2.315, 3.855], [9.24, 10.495, 9.922], [8.178, 7.339, 9.607], [7.428, 3.087, 4.419], [2.564, 8.24, 6.336], [0.838, 5.168, 1.717], [4.787, 2.855, 2.228], [8.677, 6.6, 3.817], [8.711, 5.688, 6.968]], "Zn": [[10.209, 8.229, 1.9], [0.572, 0.126, 6.327], [10.209, 2.756, 7.678], [9.837, 8.751, 7.562]]}}, "structure_relaxed_by_dft": {"cubic_cell_side_angstrom": 10.777, "positions_angstrom": {"Ge": [[2.353, 2.169, 8.377], [3.927, 5.322, 4.985], [7.884, 0.574, 7.052]], "In": [[5.938, 7.301, 6.473], [2.08, 9.868, 9.376]], "O": [[6.659, 1.824, 7.761], [1.893, 7.588, 8.092], [4.65, 2.199, 0.329], [8.305, 9.14, 8.77], [8.372, 5.799, 0.006], [10.083, 6.319, 2.348], [5.356, 9.924, 1.895], [1.788, 1.184, 4.869], [6.741, 9.378, 4.331], [7.236, 7.333, 2.448], [9.453, 8.475, 3.718], [7.548, 4.132, 6.15], [4.9, 0.211, 9.229], [8.969, 8.799, 0.509], [7.789, 6.998, 5.614], [0.11, 9.748, 9.032], [7.367, 4.945, 3.473], [0.091, 2.995, 9.593], [4.847, 8.225, 8.249], [9.383, 10.177, 6.345], [4.969, 6.655, 4.315], [2.819, 3.889, 5.448], [2.2, 1.191, 9.914], [1.116, 9.194, 1.924], [5.534, 3.653, 9.131], [0.731, 4.839, 7.413], [4.834, 5.34, 6.582], [7.799, 2.846, 10.766], [1.261, 1.414, 2.317], [7.07, 6.381, 8.099], [10.369, 0.33, 4.047], [10.373, 3.628, 1.233], [4.44, 8.64, 5.85], [8.155, 10.643, 2.481], [0.54, 5.754, 10.515], [4.029, 1.382, 3.347], [6.531, 8.071, 10.591], [2.77, 10.051, 7.447], [4.606, 7.214, 1.397], [5.476, 2.923, 5.296], [9.959, 5.826, 5.292], [1.172, 9.262, 5.326], [1.011, 1.615, 7.447], [2.412, 6.359, 5.376], [5.381, 4.558, 1.116], [8.925, 4.154, 8.274], [4.612, 0.331, 5.59], [3.219, 9.397, 3.451], [3.1, 8.764, 10.744], [2.617, 3.822, 8.98], [3.8, 2.095, 7.355], [2.418, 3.706, 0.973], [6.764, 10.002, 6.965], [7.932, 1.248, 5.346], [7.364, 0.302, 0.049], [0.963, 4.145, 3.516], [2.175, 6.436, 2.425], [9.006, 1.069, 8.352], [3.549, 6.003, 9.811], [4.364, 4.454, 3.405], [9.024, 2.595, 3.2], [9.75, 6.937, 8.179], [10.477, 3.114, 5.626], [6.591, 2.235, 2.704], [10.002, 0.936, 0.555]], "Sn": [[1.411, 10.388, 3.528], [8.276, 1.643, 1.543], [5.049, 10.235, 3.839], [6.174, 1.672, 9.78], [4.024, 4.127, 10.424], [3.597, 2.018, 5.294], [8.592, 10.137, 4.419], [0.915, 4.812, 5.453], [1.621, 5.769, 8.873], [7.129, 9.157, 1.47], [4.843, 10.18, 7.423], [0.929, 2.194, 0.465], [9.342, 4.19, 10.248], [5.739, 5.953, 2.577], [2.891, 8.144, 1.895], [4.669, 7.663, 10.114], [5.833, 3.632, 7.164], [0.14, 2.308, 3.849], [9.235, 10.482, 9.919], [8.168, 7.329, 9.587], [7.414, 3.079, 4.413], [2.552, 8.228, 6.317], [0.86, 5.168, 1.724], [4.745, 2.844, 2.222], [8.68, 6.592, 3.805], [8.703, 5.677, 6.957]], "Zn": [[10.222, 8.21, 1.88], [0.601, 0.115, 6.351], [10.18, 2.755, 7.664], [9.855, 8.742, 7.558]]}}, "run_times": ["r²SCAN response to a field in our DFT code, 4 runs (98 to 100 atoms): 27 to 34 s each on one H100."]}